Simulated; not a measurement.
{"formula": "Co5IrTe12", "space_group": "C2/m", "property": "electric field gradients and quadrupole couplings", "method": {"name": "r²SCAN+rVV10", "program": "dft", "known_error": "In our tests on 74 crystals, 83 quadrupole couplings of various elements lay typically 10% from the measured ones, and within 25% four times in five, though small ones can be far off."}, "notes": ["Spin–orbit coupling is left out, which can move the gradients at and beside Ir and Te. In our tests it moved some heavy elements' by next to nothing, and Bi's in Bi₂Se₃ by over half."], "caution": "Some of these results are doubtful; see the notes after them.", "values": {"sites": null}, "structure": {"cell": {"a": 6.486, "b": 11.212, "c": 11.79, "beta": 100.58}, "sites": [["Co", "2a", 0, 0, 0], ["Co", "4g", 0, 0.3324, 0], ["Co", "4h", 0, 0.1668, 0.5], ["Ir", "2d", 0, 0.5, 0.5], ["Te", "4i", 0.1145, 0, 0.3804], ["Te", "4i", 0.2951, 0, 0.8853], ["Te", "8j", 0.1333, 0.3272, 0.3803], ["Te", "8j", 0.2059, 0.1664, 0.1155]], "relaxed_in": "r²SCAN+rVV10", "starting_structure": "a calculated one from the Alexandria database"}, "ground_state": {"method": "r²SCAN+rVV10", "program": "dft", "energy_above_hull_meV_per_atom": 45, "magnetic_order": "none"}, "notes_on_the_results": {"notes": ["The gradients are for atoms at rest. Vzz is the tensor's principal value of largest size, in 10²¹ V/m², and η its asymmetry. C_Q is the size of eQVzz/h, for ¹⁹¹Ir, which has spin 3/2 and Q = +816 mb (Stone, IAEA, INDC(NDS)-0833, 2021). A site's number counts its element's sites in the structure's order. None is given as a value, since a gradient at Ir didn't settle.", "The gradient at Ir didn't settle, since its Vzz of about +0.31 changes by 0.34 on a coarser mesh of k-points.", "Vzz at other sites: Co1 +1.62, Co2 +1.62, Co3 +1.95, Te1 −8.62, Te2 −1.94, Te3 −8.57, Te4 −2.71.", "At another element's site that isn't called unsure, a coarser mesh of k-points may change the gradient by up to a quarter, or by 0.04 × 10²¹ V/m² where it is small."]}, "run_times": {"this_property": ["r²SCAN+rVV10 single point with electric field gradients, 2 runs (18 atoms, 800 eV cutoff): 2.3 min (252 k-points) and 2.3 min (480 k-points) on 16 vCPUs (AMD EPYC)."]}}